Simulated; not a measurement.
{"formula": "CaLa2Cu2Al7", "space_group": "R-3m", "property": "Bader charges", "method": {"name": "r²SCAN, with Bader's analysis of the density", "program": "our DFT code", "known_error": "In our tests on over 100 crystals, our DFT code's and VASP's mean charges of an element differed by 0.01 e in the median, and by about 0.3 e at most, in perchlorates, where our DFT code's match a calculation with all the electrons."}, "notes": ["Sites are numbered by element in the order of the structure's list, and are given only where an element's atoms differ by 0.05 e or more.", "A Bader charge is not an oxidation state: in a salt it's usually smaller, and in an alloy it also counts how the atoms share the space.", "Our own script averages the atoms' charges, and gives any maximum of the density on a bond between two like atoms of a non-metal or metalloid to those atoms.", "Electrons between the atoms, as in an electride, count as an atom's unless the density has a maximum there."], "values": {"mean_charges_e": {"Ca": 1.37, "La": 1.07, "Cu": -1.77, "Al": 0.0}, "charges_of_unlike_sites_e": {"Al1": -0.42, "Al2": 0.08}, "mean_basin_volumes_Å3": {"Ca": 14.3, "La": 23.4, "Cu": 23.3, "Al": 18.5}}, "structure": {"cell": {"a": 5.618, "c": 25.997}, "sites": [["Ca", "3a", 0, 0, 0], ["La", "6c", 0, 0, 0.1432], ["Cu", "6c", 0, 0, 0.3354], ["Al", "3b", 0, 0, 0.5], ["Al", "18h", 0.1642, 0.8358, 0.2579]], "relaxed_in": "r²SCAN", "starting_structure": "a calculated one from the Open Quantum Materials Database"}, "ground_state": {"method": "r²SCAN", "program": "our DFT code", "energy_above_hull_meV_per_atom": 32, "magnetic_order": "none"}, "run_times": {"this_property": ["Our DFT code, r²SCAN single point with Bader charges (12 atoms, 392 k-points): 35 s on 4 vCPUs (AMD EPYC)."]}}